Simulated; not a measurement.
{"series": "Wet etching of Si(NH₂)F₂–NHSiH₃, with 3 further water molecules", "what_changes": "the etchant", "about": "These values are gathered from the members' own records, and the series may have further members that aren't given here. A pair of members is compared in the methods that have both. The methods disagree on it if two put it in opposite orders, each by more than any stated margin, and it's otherwise too close to tell if one is within that margin. Signs are counted likewise. A percentage is null where the mean size is within the margin. Agreement between methods doesn't show that they're right.", "quantities": [{"quantity": "the free-energy barrier at 25 °C, in kJ/mol, as the largest rise from the separate reactants, their complex or an intermediate", "methods_and_checks": ["Each cluster is a free molecule, whose name gives the bond that breaks after a dash, or as atoms 1 and 2 of its SMILES, and one step's rate isn't a film's etch rate. The functionals' values are def2-TZVPD single points by PySCF 2.15.1, in SMD water unless another continuum is named, on B3LYP-D4's structures, which a learned potential proposed, and with B3LYP-D4's vibrations. Any CCSD(T) is Psi4 1.11's DLPNO, with MP2's correction to the basis limit and ωB97M-V's solvation. The separate reactants are the cluster alone, and the etchant with its waters, each at 1 mol/L but for water, which is pure. Every method's barrier is along the path whose top is the lowest found by ωB97M-V, though it may start from a minimum beside that path, and every method's highest free energy is on that same path, which needn't be the lowest by the other methods. These calculations missed their check against measurements. ωB97M-V's barriers are 13 kJ/mol (17%) off on average for molecules in water, and order 49 of 53 clearly different pairs rightly, but its differences are about as far off as the measured ones are large. Against films' etch rates it's 27 kJ/mol (30%) off for Si, Ge and their compounds, and 44 (54%) too low for metals' oxides. It orders only 24 of 35 clear pairs of films rightly, and wrongly makes nitride faster than silica in dilute HF, and Ge slower than Si in H₂O₂.", {"for": ["OH⁻", "H₃O⁺ (hydrolysis)", "water, helped by NH₃", "OH⁻ with N(CH₃)₄⁺"], "about": "Water's own path also runs in such a bath, so a barrier above water's doesn't mean that this etchant slows the step."}, {"for": ["two HF", "HF with H₃O⁺", "F⁻ with NH₄⁺", "HF with HCl", "H₃PO₄ with H₃O⁺", "OH⁻ with N(CH₃)₄⁺"], "about": "The etchant's parts start together, and the cost of bringing them together from a dilute bath is left out."}]}, {"quantity": "the path's highest free energy above the separate reactants at 25 °C, in kJ/mol", "methods_and_checks": ["Each cluster is a free molecule, whose name gives the bond that breaks after a dash, or as atoms 1 and 2 of its SMILES, and one step's rate isn't a film's etch rate. The functionals' values are def2-TZVPD single points by PySCF 2.15.1, in SMD water unless another continuum is named, on B3LYP-D4's structures, which a learned potential proposed, and with B3LYP-D4's vibrations. Any CCSD(T) is Psi4 1.11's DLPNO, with MP2's correction to the basis limit and ωB97M-V's solvation. The separate reactants are the cluster alone, and the etchant with its waters, each at 1 mol/L but for water, which is pure. Every method's barrier is along the path whose top is the lowest found by ωB97M-V, though it may start from a minimum beside that path, and every method's highest free energy is on that same path, which needn't be the lowest by the other methods. These calculations missed their check against measurements. ωB97M-V's barriers are 13 kJ/mol (17%) off on average for molecules in water, and order 49 of 53 clearly different pairs rightly, but its differences are about as far off as the measured ones are large. Against films' etch rates it's 27 kJ/mol (30%) off for Si, Ge and their compounds, and 44 (54%) too low for metals' oxides. It orders only 24 of 35 clear pairs of films rightly, and wrongly makes nitride faster than silica in dilute HF, and Ge slower than Si in H₂O₂.", {"for": ["OH⁻", "H₃O⁺ (hydrolysis)", "water, helped by NH₃", "OH⁻ with N(CH₃)₄⁺"], "about": "Water's own path also runs in such a bath, so a barrier above water's doesn't mean that this etchant slows the step."}, {"for": ["two HF", "HF with H₃O⁺", "F⁻ with NH₄⁺", "HF with HCl", "H₃PO₄ with H₃O⁺", "OH⁻ with N(CH₃)₄⁺"], "about": "The etchant's parts start together, and the cost of bringing them together from a dilute bath is left out."}], "members": [{"member": "water", "ωB97M-V": 39.2, "PBE0-D3(BJ)": 36.1, "r²SCAN-D4": 32.0, "LC-ωPBE-D3(BJ)": 36.3, "CCSD(T)": 49.9, "ωB97M-V in C-PCM": 46.5}, {"member": "OH⁻", "ωB97M-V": 44.3, "PBE0-D3(BJ)": 45.3, "r²SCAN-D4": 39.6, "LC-ωPBE-D3(BJ)": 50.4, "CCSD(T)": 48.9, "ωB97M-V in C-PCM": 41.2}, {"member": "H₃O⁺ (hydrolysis)", "ωB97M-V": 37.6, "PBE0-D3(BJ)": 38.4, "r²SCAN-D4": 37.6, "LC-ωPBE-D3(BJ)": 40.7, "CCSD(T)": 35.1, "ωB97M-V in C-PCM": 34.5}, {"member": "HF", "ωB97M-V": 38.6, "PBE0-D3(BJ)": 39.8, "r²SCAN-D4": 31.0, "LC-ωPBE-D3(BJ)": 42.0, "CCSD(T)": 47.7, "ωB97M-V in C-PCM": 42.8}, {"member": "F⁻", "ωB97M-V": 52.5, "PBE0-D3(BJ)": 55.0, "r²SCAN-D4": 48.0, "LC-ωPBE-D3(BJ)": 59.4, "CCSD(T)": 61.6, "ωB97M-V in C-PCM": 48.9}, {"member": "HF₂⁻", "ωB97M-V": 40.3, "PBE0-D3(BJ)": 43.7, "LC-ωPBE-D3(BJ)": 48.3, "CCSD(T)": 48.8, "ωB97M-V in C-PCM": 42.2}, {"member": "two HF", "ωB97M-V": 35.6, "PBE0-D3(BJ)": 32.8, "r²SCAN-D4": 28.8, "LC-ωPBE-D3(BJ)": 36.0, "CCSD(T)": 38.8, "ωB97M-V in C-PCM": 38.7}, {"member": "HF with H₃O⁺", "ωB97M-V": 22.2, "PBE0-D3(BJ)": 28.4, "r²SCAN-D4": 24.3, "LC-ωPBE-D3(BJ)": 27.5, "ωB97M-V in C-PCM": 20.8}, {"member": "F⁻ with NH₄⁺", "ωB97M-V": 39.9, "PBE0-D3(BJ)": 39.5, "r²SCAN-D4": 35.6, "LC-ωPBE-D3(BJ)": 42.9, "ωB97M-V in C-PCM": 43.1}, {"member": "HF with HCl", "ωB97M-V": 12.5, "PBE0-D3(BJ)": 12.7, "r²SCAN-D4": 10.6, "LC-ωPBE-D3(BJ)": 14.4, "CCSD(T)": 11.2, "ωB97M-V in C-PCM": 8.5}, {"member": "H₃PO₄", "ωB97M-V": 35.8, "PBE0-D3(BJ)": 27.7, "r²SCAN-D4": 23.9, "LC-ωPBE-D3(BJ)": 34.1, "ωB97M-V in C-PCM": 36.6}, {"member": "H₂PO₄⁻", "ωB97M-V": 31.4, "LC-ωPBE-D3(BJ)": 31.0, "ωB97M-V in C-PCM": 31.3}, {"member": "H₃PO₄ with H₃O⁺", "ωB97M-V": 32.7, "PBE0-D3(BJ)": 24.1, "r²SCAN-D4": 26.4, "LC-ωPBE-D3(BJ)": 35.1, "ωB97M-V in C-PCM": 31.3}, {"member": "water, helped by NH₃", "ωB97M-V": 41.3, "PBE0-D3(BJ)": 42.7, "LC-ωPBE-D3(BJ)": 43.2, "ωB97M-V in C-PCM": 49.3}, {"member": "OH⁻ with N(CH₃)₄⁺", "ωB97M-V": 36.7, "PBE0-D3(BJ)": 39.9, "r²SCAN-D4": 36.0, "LC-ωPBE-D3(BJ)": 41.0}, {"member": "HO₂⁻, keeping its O–O bond", "ωB97M-V": 44.6, "PBE0-D3(BJ)": 46.1, "r²SCAN-D4": 39.1, "LC-ωPBE-D3(BJ)": 50.2, "CCSD(T)": 49.7, "ωB97M-V in C-PCM": 44.1}]}, {"quantity": "the free energy of the whole reaction with the neutral reagent, between separate molecules with no explicit water at 25 °C, in kJ/mol", "methods_and_checks": ["Each cluster is a free molecule, whose name gives the bond that breaks after a dash, or as atoms 1 and 2 of its SMILES, and one step's rate isn't a film's etch rate. The functionals' values are def2-TZVPD single points by PySCF 2.15.1, in SMD water unless another continuum is named, on B3LYP-D4's structures, which a learned potential proposed, and with B3LYP-D4's vibrations. Any CCSD(T) is Psi4 1.11's DLPNO, with MP2's correction to the basis limit and ωB97M-V's solvation. The separate reactants are the cluster alone, and the etchant with its waters, each at 1 mol/L but for water, which is pure.", "Against eight measured equilibria, ωB97M-V's net reactions are 28 kJ/mol (109%) too favourable for the four in which HF replaces a borate's OH, and 6 (47%) off on average for the rest.", {"for": ["HF"], "about": "Against the NBS tables (Wagman et al., J. Phys. Chem. Ref. Data 11, Suppl. 2, 1982), ωB97M-V in SMD hydrates a lone HF 14 kJ/mol (43%) too weakly, and a water 4 kJ/mol (16%) too strongly, which by itself makes the side with HF too high."}], "members": [{"member": "water", "ωB97M-V": -32.6, "PBE0-D3(BJ)": -29.9, "r²SCAN-D4": -35.5, "LC-ωPBE-D3(BJ)": -28.6, "CCSD(T)": -31.8, "ωB97M-V in C-PCM": -37.2}, {"member": "HF", "ωB97M-V": -58.0, "PBE0-D3(BJ)": -54.3, "r²SCAN-D4": -63.6, "LC-ωPBE-D3(BJ)": -52.3, "CCSD(T)": -59.2, "ωB97M-V in C-PCM": -59.7}, {"member": "H₃PO₄", "ωB97M-V": -19.2, "PBE0-D3(BJ)": -17.1, "r²SCAN-D4": -21.5, "LC-ωPBE-D3(BJ)": -17.1, "CCSD(T)": -20.6, "ωB97M-V in C-PCM": -22.7}], "agreement": {"margin": 4.0, "all methods": {"on_each_member's_sign": {"agree": 3, "disagree": 0}, "on_each_pair's_order": {"agree": 3, "disagree": 0}}, "PBE0-D3(BJ) against ωB97M-V": {"on_each_member's_sign": {"agree": 3, "disagree": 0}, "on_each_pair's_order": {"agree": 3, "disagree": 0}, "mean_difference": 2.83, "mean_absolute_difference_as_percent_of_the_mean_size": 7.7, "mean_absolute_difference_in_changes_between_members_as_percent_of_their_mean_size": 4.1}, "r²SCAN-D4 against ωB97M-V": {"on_each_member's_sign": {"agree": 3, "disagree": 0}, "on_each_pair's_order": {"agree": 3, "disagree": 0}, "mean_difference": -3.6, "mean_absolute_difference_as_percent_of_the_mean_size": 9.8, "mean_absolute_difference_in_changes_between_members_as_percent_of_their_mean_size": 8.5}, "LC-ωPBE-D3(BJ) against ωB97M-V": {"on_each_member's_sign": {"agree": 3, "disagree": 0}, "on_each_pair's_order": {"agree": 3, "disagree": 0}, "mean_difference": 3.93, "mean_absolute_difference_as_percent_of_the_mean_size": 10.7, "mean_absolute_difference_in_changes_between_members_as_percent_of_their_mean_size": 9.3}, "CCSD(T) against ωB97M-V": {"on_each_member's_sign": {"agree": 3, "disagree": 0}, "on_each_pair's_order": {"agree": 3, "disagree": 0}, "mean_difference": -0.6, "mean_absolute_difference_as_percent_of_the_mean_size": 3.1, "mean_absolute_difference_in_changes_between_members_as_percent_of_their_mean_size": 5.7}, "ωB97M-V in C-PCM against ωB97M-V": {"on_each_member's_sign": {"agree": 3, "disagree": 0}, "on_each_pair's_order": {"agree": 3, "disagree": 0}, "mean_difference": -3.27, "mean_absolute_difference_as_percent_of_the_mean_size": 8.9, "mean_absolute_difference_in_changes_between_members_as_percent_of_their_mean_size": 7.5}}}]}